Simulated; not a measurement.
{"formula": "Cs2SnCl6", "space_group": "Fm-3m", "property": "Seebeck coefficient against doping and temperature", "of": {"carriers": "electrons"}, "method": {"name": "Boltzmann equation at a constant relaxation time, on r²SCAN's bands with spin–orbit coupling and without rVV10", "program": "The DFT code and BoltzTraP2 26.3.1", "known_error": "In our only tests with gaps over 1 eV in r²SCAN, on three oxides and TiCoSb, whose gaps reach 2.2 eV, it fell short of all 14 measured coefficients, typically by a third."}, "notes": ["BoltzTraP2 interpolated the bands from 40 k-points that symmetry leaves distinct, and misses further points near the edges by about 2 meV.", "Each mass is that of one parabolic band with as many electrons and the same conductivity or Seebeck coefficient.", "While one sign of carrier conducts, the coefficient depends on how the relaxation time changes with energy, and not on its length. The second set of values has scattering in proportion to the density of states, which in doped crystals missed measurements by more, nearly always falling short, and sometimes had the wrong sign.", "The highest power factor is sought among the dopings of 10¹⁷ to 10²¹ per cm³ that give the coefficient the carriers' own sign, and leave the Fermi level within 0.5 eV of the gap.", "Doping only moves the Fermi level in the static crystal's bands, which is crude at 10²¹ per cm³. Phonon drag and polarons are left out, and whether the crystal can be so doped or so heated isn't calculated.", "The remaining notes are on the crystal's structure and ground state.", "The gap of a halide in r²SCAN+rVV10 is typically 25 to 35% too narrow, by our tests."], "values": {"net_doping_per_cm3": [1e+18, 1e+19, 1e+20, 1e+21], "seebeck_coefficient_microvolt_per_K": {"300 K": [-419, -227, -77, -18], "600 K": [-511, -315, -138, -35], "900 K": [-565, -368, -182, -49]}, "seebeck_coefficient_with_scattering_by_density_of_states_microvolt_per_K": {"300 K": [-366, -180, -46, 4], "600 K": [-456, -261, -91, 7], "900 K": [-507, -310, -127, 5]}, "conductivity_over_relaxation_time_1e18_per_ohm_m_s": {"300 K": [0.048, 0.48, 4.4, 28], "600 K": [0.045, 0.45, 4.2, 27], "900 K": [0.042, 0.41, 3.9, 25]}, "fermi_level_above_the_conduction_band_bottom_eV": {"300 K": [-0.06, 0.01, 0.13, 0.5], "600 K": [-0.18, -0.05, 0.11, 0.49], "900 K": [-0.32, -0.14, 0.08, 0.47]}, "conductivity_mass_in_electron_masses": {"300 K": [0.58, 0.59, 0.64, 1.0], "600 K": [0.63, 0.63, 0.67, 1.0], "900 K": [0.68, 0.68, 0.72, 1.1]}, "seebeck_mass_in_electron_masses": {"300 K": [0.56, 0.56, 0.58, 0.59], "600 K": [0.57, 0.57, 0.58, 0.58], "900 K": [0.58, 0.58, 0.59, 0.55]}, "highest_power_factor_over_relaxation_time_1e10_W_per_m_K2_s": {"300 K": 3.0, "600 K": 8.0, "900 K": 13}, "doping_at_that_power_factor_per_cm3": {"300 K": 3e+19, "600 K": 1e+20, "900 K": 2e+20}, "seebeck_coefficient_at_that_power_factor_microvolt_per_K": {"300 K": -137, "600 K": -140, "900 K": -147}, "gap_of_these_bands_eV": 3.07}, "structure": {"cell": {"a": 10.284}, "sites": [["Cs", "8c", 0.25, 0.25, 0.25], ["Sn", "4a", 0, 0, 0], ["Cl", "24e", 0.2384, 0, 0]], "relaxed_in": "r²SCAN+rVV10", "starting_structure": "a measured one from the Crystallography Open Database"}, "ground_state": {"method": "r²SCAN+rVV10", "program": "dft", "energy_above_hull_meV_per_atom": 0, "magnetic_order": "none"}, "notes_on_the_results": {"notes": ["The bands have a gap of 3.07 eV, against a gap of 3.09 eV without spin–orbit coupling.", "Within 0.3 eV of their bottom, the conduction bands have minima at Γ (one valley)."]}, "run_times": {"this_property": ["r²SCAN single point, 2 runs (9 atoms): 5 s (5×5×5 k-mesh) and 6 s (4×4×4 k-mesh) on 4 vCPUs (AMD EPYC).", "r²SCAN single point with band energies, 2 runs (9 atoms, 4×4×4 k-mesh): 7 s (bands at 2 k-points) and 10 s (bands at 20 k-points) on 4 vCPUs (AMD EPYC).", "r²SCAN+SOC single point with band energies, 2 runs (9 atoms, 4×4×4 k-mesh): 7 s (bands at 10 k-points) and 13 s (bands at 51 k-points) on 16 vCPUs (AMD EPYC).", "r²SCAN+SOC single point with band energies (9 atoms, 4×4×4 k-mesh, bands at 7 k-points): 16 s on 4 vCPUs (AMD EPYC).", "BoltzTraP2, band interpolation and Boltzmann transport (9 atoms, 12 bands, 40 irreducible k-points): 5 s on 4 vCPUs (AMD EPYC).", "BoltzTraP2, band interpolation and search for valleys (9 atoms, 12 bands, 40 irreducible k-points): 2 s on 4 vCPUs (AMD EPYC).", "Together these used 8.7 vCPU-minutes."]}}